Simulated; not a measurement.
{"formula": "BiIn3S4", "space_group": "Cc", "property": "Seebeck coefficient against doping and temperature", "of": {"carriers": "electrons"}, "method": {"name": "Boltzmann equation at a constant relaxation time, on r²SCAN's bands with spin–orbit coupling and without rVV10", "program": "The DFT code and BoltzTraP2 26.3.1", "known_error": "In our tests on 18 doped crystals with gaps under 1 eV in r²SCAN, it missed 76 measured coefficients by 24 μV/K in the median, and nine in ten by under 100."}, "notes": ["BoltzTraP2 interpolated the bands from 203 k-points that symmetry leaves distinct, and misses further points near the edges by about 2 meV.", "Each mass is that of one parabolic band with as many electrons and the same conductivity or Seebeck coefficient. Those are of the electrons alone, and count the undoped crystal's own among them.", "The values without an axis are for grains of all orientations side by side. In so low a symmetry the axes are the conductivity's principal ones, which are found anew at each doping and temperature.", "While one sign of carrier conducts, the coefficient depends on how the relaxation time changes with energy, and not on its length. The second set of values has scattering in proportion to the density of states, which in doped crystals missed measurements by more, nearly always falling short, and sometimes had the wrong sign.", "The highest power factor is sought among the dopings of 10¹⁷ to 10²¹ per cm³ that give the coefficient the carriers' own sign, and leave the Fermi level within 0.5 eV of the gap.", "Doping only moves the Fermi level in the static crystal's bands, which is crude at 10²¹ per cm³. Phonon drag and polarons are left out, and whether the crystal can be so doped or so heated isn't calculated.", "The remaining notes are on the crystal's structure and ground state.", "With spin–orbit coupling a gap in r²SCAN+rVV10 is usually too narrow, so it needn't be nearer the real one than the gap without."], "caution": "Some of these results are doubtful; see the notes after them.", "structure": {"cell": {"a": 13.401, "b": 7.148, "c": 8.696, "beta": 102.54}, "sites": [["Bi", "4a", 0, 0.0901, 0], ["In", "4a", 0.0297, 0.3911, 0.7802], ["In", "4a", 0.278, 0.0822, 0.6333], ["In", "4a", 0.3022, 0.3843, 0.287], ["S", "4a", 0.1734, 0.3974, 0.6315], ["S", "4a", 0.1995, 0.0974, 0.3321], ["S", "4a", 0.3701, 0.2204, 0.0705], ["S", "4a", 0.453, 0.2276, 0.7365]], "relaxed_in": "r²SCAN+rVV10", "starting_structure": "a calculated one from the Alexandria database"}, "values": {"net_doping_per_cm3": [1e+18, 1e+19, 1e+20, 1e+21], "seebeck_coefficient_microvolt_per_K": {"300 K": [-338, -155, -44, null], "600 K": [-429, -237, -88, null], "900 K": [-426, -294, -131, null]}, "seebeck_coefficient_with_scattering_by_density_of_states_microvolt_per_K": {"300 K": [-290, -112, -14, null], "600 K": [-372, -181, -32, null], "900 K": [-390, -228, -57, null]}, "seebeck_coefficient_by_axis_microvolt_per_K": {"best conducting": {"300 K": [-339, -155, -42, null], "600 K": [-428, -235, -84, null], "900 K": [-428, -289, -122, null]}, "second": {"300 K": [-335, -154, -44, null], "600 K": [-430, -239, -96, null], "900 K": [-422, -304, -148, null]}, "third": {"300 K": [-340, -156, -46, null], "600 K": [-430, -238, -86, null], "900 K": [-428, -294, -128, null]}}, "conductivity_over_relaxation_time_1e18_per_ohm_m_s": {"300 K": [0.089, 0.89, 7.2, null], "600 K": [0.084, 0.82, 6.8, null], "900 K": [0.11, 0.72, 5.9, null]}, "conductivity_over_relaxation_time_by_axis_1e18_per_ohm_m_s": {"best conducting": {"300 K": [0.13, 1.3, 10, null], "600 K": [0.12, 1.2, 9.7, null], "900 K": [0.15, 1.0, 8.3, null]}, "second": {"300 K": [0.069, 0.68, 5.6, null], "600 K": [0.064, 0.63, 5.4, null], "900 K": [0.085, 0.57, 4.9, null]}, "third": {"300 K": [0.067, 0.67, 5.6, null], "600 K": [0.064, 0.63, 5.2, null], "900 K": [0.082, 0.55, 4.5, null]}}, "undoped_seebeck_coefficient_microvolt_per_K": {"600 K": -552, "900 K": -408}, "undoped_seebeck_coefficient_with_scattering_by_density_of_states_microvolt_per_K": {"600 K": -665, "900 K": -438}, "undoped_seebeck_coefficient_by_axis_microvolt_per_K": {"best conducting": {"600 K": -579, "900 K": -420}, "second": {"600 K": -495, "900 K": -380}, "third": {"600 K": -562, "900 K": -413}}, "undoped_conductivity_over_relaxation_time_1e18_per_ohm_m_s": {"600 K": 0.0027, "900 K": 0.063}, "undoped_conductivity_over_relaxation_time_by_axis_1e18_per_ohm_m_s": {"best conducting": {"600 K": 0.0039, "900 K": 0.089}, "second": {"600 K": 0.0022, "900 K": 0.051}, "third": {"600 K": 0.0021, "900 K": 0.048}}, "undoped_carriers_of_each_sign_per_cm3": {"600 K": 2.9e+16, "900 K": 7.8e+17}, "fermi_level_above_the_conduction_band_bottom_eV": {"300 K": [-0.04, 0.04, 0.23, null], "600 K": [-0.13, 0.0, 0.21, null], "900 K": [-0.22, -0.06, 0.18, null]}, "conductivity_mass_in_electron_masses": {"300 K": [0.32, 0.32, 0.39, null], "600 K": [0.34, 0.34, 0.42, null], "900 K": [0.38, 0.39, 0.48, null]}, "seebeck_mass_in_electron_masses": {"300 K": [0.3, 0.3, 0.32, null], "600 K": [0.3, 0.31, 0.33, null], "900 K": [0.32, 0.33, 0.36, null]}, "highest_power_factor_over_relaxation_time_1e10_W_per_m_K2_s": {"300 K": 2.2, "600 K": 5.7, "900 K": 10}, "doping_at_that_power_factor_per_cm3": {"300 K": 1e+19, "600 K": 4e+19, "900 K": 9e+19}, "seebeck_coefficient_at_that_power_factor_microvolt_per_K": {"300 K": -137, "600 K": -139, "900 K": -140}, "gap_of_these_bands_eV": 0.78}, "ground_state": {"method": "r²SCAN+rVV10", "program": "dft", "energy_above_hull_meV_per_atom": 118, "magnetic_order": "none"}, "notes_on_the_results": {"notes": ["The undoped crystal's own electrons and holes change the coefficient by 10 μV/K or more up to 10¹⁸ per cm³ at 900 K, and the second set's often at heavier doping and lower temperature too. Those values hang on the gap, and on giving electrons and holes the same relaxation time. r²SCAN usually makes a gap too narrow. HSE06 gives these bands a gap of 1.05 eV.", "The bands have a gap of 0.78 eV, against a gap of 0.91 eV without spin–orbit coupling.", "Within 0.3 eV of their bottom, the conduction bands have minima at Γ (one valley).", "The undoped values hang on the gap, and the coefficient above all on the assumption that electrons and holes have the same relaxation time. At 600 K they hold only for a perfect crystal, since a real one's defects can outnumber so few carriers. At 300 K the gap is too wide for the sums to give them.", "A null Seebeck coefficient at one doping is where the Fermi level would lie over 0.5 eV beyond the gap, which wasn't calculated.", "The remaining notes are on the crystal's structure and ground state.", "Spin–orbit coupling narrows the gap in r²SCAN+rVV10 little, if at all. In our tests on such compounds of Pb, Bi or Po, that gap was typically 20 to 30% narrower than HSE06's, which may itself be too wide."]}, "run_times": {"this_property": ["r²SCAN single point, 2 runs (16 atoms): 21 s (30 k-points) and 37 s (120 k-points) on 4 vCPUs (Intel Xeon).", "r²SCAN single point with band energies, 2 runs (16 atoms, 72 k-points): 43 s (bands at 105 k-points) and 47 s (bands at 22 k-points) on 4 vCPUs.", "r²SCAN+SOC single point with band energies, 4 runs (16 atoms, 48 k-points): from 40 s (bands at 14 k-points) to 2.3 min (bands at 126 k-points) on 16 vCPUs (AMD EPYC), summing to 5.2 min.", "BoltzTraP2, band interpolation and Boltzmann transport (16 atoms, 16 bands, 203 irreducible k-points): 11 s on 4 vCPUs (AMD EPYC).", "BoltzTraP2, band interpolation and search for valleys (16 atoms, 16 bands, 203 irreducible k-points): 6 s on 4 vCPUs (AMD EPYC).", "Together these used 94 vCPU-minutes."]}}